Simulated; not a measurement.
{"formula": "La4Rh7P6", "space_group": "Im-3m", "property": "magnetic moments under pressure", "method": {"name": "r²SCAN, from cells of slightly less and more volume with the shape and atoms relaxed, at 0 K", "program": "dft", "known_error": "In our tests of r²SCAN on three strongly magnetic metals, the net moment's fall with pressure was within 12% of the measured one in two of them, but three times too small in YFe₂, and in 29 crystals whose d ln m/d ln V was 1 or more, another meta-GGA found no magnetic order in half, and typically differed by a factor of two in the rest."}, "caution": "The crystal's structure or ground state is in some doubt; see the notes after the results.", "structure": {"cell": {"a": 8.453}, "sites": [["La", "8c", 0.25, 0.25, 0.25], ["Rh", "2a", 0, 0, 0], ["Rh", "12d", 0.25, 0, 0.5], ["P", "12e", 0.3372, 0, 0]], "relaxed_in": "r²SCAN", "starting_structure": "a guess, made by putting other elements into a known structure and scaling its cell"}, "values": {"log_moment_slope_with_log_volume": null, "hydrostatic_bulk_modulus_GPa": 127}, "ground_state": {"method": "r²SCAN", "program": "dft", "energy_above_hull_meV_per_atom": 208, "magnetic_order": "ferromagnetic", "kind_of_order_is_decided_in_this_method": false}, "notes_on_the_results": {"notes": ["With 2% less and more volume (steps of 0.02 in ln V), and the shape and atoms relaxed, in the same magnetic order, the pressure changes by +2.66 and −2.40 GPa, which is a bulk modulus of 127 GPa.", "The moments are too weak for a slope, at 0.033 μB per atom. From the squeezed cell to the stretched one, the integral of the spin density's size is 0.000, 0.033 and 0.048 μB per atom.", "The remaining notes are on the crystal's structure and ground state.", "The magnetic order is undecided, since the lowest states are too close to rank with confidence. DFT often gives a metal weak moments that the real one lacks, so this one's may not be real."]}, "run_times": {"this_property": ["r²SCAN relaxation in a fixed cell, 4 runs (17 atoms, 7×7×7 k-mesh, spin-polarised): from 30 s (2 steps) to 67 s (4 steps) on 16 vCPUs (Intel Xeon), summing to 3.4 min."]}}